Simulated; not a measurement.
{"formula": "MgMnP2O7", "space_group": "P2_1/c", "property": "electric field gradients and quadrupole couplings", "method": {"name": "r²SCAN+U (U = 1.7 eV on Mn)", "program": "dft", "known_error": "In our tests on 74 crystals, none a known magnet or with a U, 83 quadrupole couplings lay typically 10% from the measured ones, but small ones can be far off, and in four salts with nearly degenerate d orbitals Fe's Mössbauer splittings were mostly 1.6 to 3 times too large."}, "notes": ["The gradients are for atoms at rest. Vzz is the tensor's principal value of largest size. A coupling is the size of eQVzz/h, for the isotope's tabulated quadrupole moment Q (Stone, IAEA, INDC(NDS)-0833, 2021). A site's number counts its element's sites in the structure's order.", "The gradients are those of the magnetic state, whose order, uneven filling of the orbitals or slight distortion can give a site a gradient or an asymmetry that the structure's symmetry forbids. Where it makes a site's atoms differ, the largest is given. An NQR line leaves out the hyperfine field of that order, which would split it.", "The remaining notes are on the crystal's structure and ground state.", "In our tests on oxides of divalent Mn or Ni, the gap in r²SCAN with a U was mostly too narrow, by up to 1.8 eV.", "r²SCAN+U can choose the wrong magnetic order, or give one to a crystal that really has none."], "structure": {"cell": {"a": 7.043, "b": 8.491, "c": 9.107, "beta": 112.9}, "sites": [["Mg", "4e", 0.1967, 0.0607, 0.3173], ["Mn", "4e", 0.2638, 0.0685, 0.8952], ["P", "4e", 0.0301, 0.72, 0.9663], ["P", "4e", 0.4352, 0.7355, 0.2533], ["O", "4e", 0.0114, 0.0889, 0.656], ["O", "4e", 0.0404, 0.6183, 0.3961], ["O", "4e", 0.1226, 0.2231, 0.4523], ["O", "4e", 0.25, 0.6719, 0.0953], ["O", "4e", 0.3811, 0.2377, 0.296], ["O", "4e", 0.3765, 0.6064, 0.7956], ["O", "4e", 0.4651, 0.6096, 0.3801]], "relaxed_in": "r²SCAN+U (U = 1.7 eV on Mn)", "starting_structure": "a calculated one from the Materials Project"}, "values": {"sites": {"Mg": {"Vzz_1e21_V_per_m2": 2.33, "asymmetry": 0.16, "isotope": "25Mg", "quadrupole_coupling_size_MHz": 11.2, "highest_NQR_line_MHz": 3.35}, "Mn": {"Vzz_1e21_V_per_m2": 3.2, "asymmetry": 0.78, "Vzz_axis": "at 76° to its shortest bond (to O)", "isotope": "55Mn", "quadrupole_coupling_size_MHz": 25.6, "highest_NQR_line_MHz": 7.02}, "P1": {"Vzz_1e21_V_per_m2": 5.13, "asymmetry": 0.17}, "P2": {"Vzz_1e21_V_per_m2": 6.25, "asymmetry": 0.32}, "O1": {"Vzz_1e21_V_per_m2": 9.47, "asymmetry": 0.32, "isotope": "17O", "quadrupole_coupling_size_MHz": 5.86, "highest_NQR_line_MHz": 1.72}, "O2": {"Vzz_1e21_V_per_m2": 9.37, "asymmetry": 0.5, "isotope": "17O", "quadrupole_coupling_size_MHz": 5.8, "highest_NQR_line_MHz": 1.67}, "O3": {"Vzz_1e21_V_per_m2": 9.22, "asymmetry": 0.3, "isotope": "17O", "quadrupole_coupling_size_MHz": 5.71, "highest_NQR_line_MHz": 1.68}, "O4": {"Vzz_1e21_V_per_m2": 14.1, "asymmetry": 0.29, "isotope": "17O", "quadrupole_coupling_size_MHz": 8.75, "highest_NQR_line_MHz": 2.58}, "O5": {"Vzz_1e21_V_per_m2": 9.33, "asymmetry": 0.33, "isotope": "17O", "quadrupole_coupling_size_MHz": 5.77, "highest_NQR_line_MHz": 1.7}, "O6": {"Vzz_1e21_V_per_m2": 9.21, "asymmetry": 0.24, "isotope": "17O", "quadrupole_coupling_size_MHz": 5.7, "highest_NQR_line_MHz": 1.69}, "O7": {"Vzz_1e21_V_per_m2": 9.41, "asymmetry": 0.59, "isotope": "17O", "quadrupole_coupling_size_MHz": 5.83, "highest_NQR_line_MHz": 1.65}}}, "ground_state": {"method": "r²SCAN+U", "program": "dft", "energy_above_hull_meV_per_atom": 5, "magnetic_order": "antiferromagnetic"}, "notes_on_the_results": {"notes": ["By Löwdin's projections, Mn's d orbitals hold 5.19 electrons, and dxy + dx²−y² − (dxz + dyz)/2 − dz² is +0.02, with z along the axis of Vzz. These counts move charge from anions to cations, so they compare only between sites with like neighbours, and to about 0.03 electron. A positive imbalance makes Vzz more positive, but uneven p orbitals, which aren't counted, often outweigh it.", "The remaining notes are on the crystal's structure and ground state.", "The crystal lies 5 meV per atom above another structure of this formula, one from the Materials Project in space group C2."]}, "run_times": {"this_property": ["r²SCAN+U single point with electric field gradients (44 atoms, 72 k-points, spin-polarised): 70 s on 16 vCPUs (AMD EPYC).", "r²SCAN+U single point (44 atoms, 72 k-points, spin-polarised): 86 s on 16 vCPUs (AMD EPYC).", "Together these used 42 vCPU-minutes."]}}